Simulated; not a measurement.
{"formula": "RaCuFeF7", "space_group": "C2", "property": "band gap", "method": {"name": "HSE06, without phonons or spin–orbit coupling, but for the values that name the coupling", "program": "dft", "known_error": "In our tests on 44 magnetic insulators of 3d metals, HSE06 missed the measured gap, mostly an edge of absorption, by 0.7 eV on average, and was usually too wide."}, "notes": ["Whether the gap is direct is judged in the zone of the magnetic cell, which is twice as large as the crystal's primitive cell and folds its bands.", "Excitations within a partly filled d shell can absorb light far below this gap.", "That is with the moments along c, and is only an estimate, since a magnet's band edges may be other states in the two methods.", "The remaining notes are on the crystal's structure and ground state.", "Nearly all the compounds of Ra from which the hull is built are copies of like elements' compounds, so a missing competing phase is likelier than usual.", "r²SCAN+U can choose the wrong magnetic order, or give one to a crystal that really has none."], "structure": {"cell": {"a": 10.831, "b": 10.112, "c": 5.695, "beta": 118.92}, "sites": [["Ra", "2a", 0, 0, 0], ["Ra", "2b", 0, 0.3733, 0.5], ["Cu", "4c", 0.1841, 0.5859, 0.1297], ["Fe", "4c", 0.1918, 0.7962, 0.644], ["F", "2a", 0, 0.5112, 0], ["F", "2b", 0, 0.8768, 0.5], ["F", "4c", 0.1247, 0.7463, 0.2754], ["F", "4c", 0.1264, 0.2319, 0.2547], ["F", "4c", 0.1332, 0.6367, 0.7465], ["F", "4c", 0.135, 0.1425, 0.7603], ["F", "4c", 0.2448, 0.8903, 0.9758], ["F", "4c", 0.2491, 0.9643, 0.5353]], "relaxed_in": "r²SCAN+U (U = 2.5 eV on Fe)", "starting_structure": "a guess, made by putting other elements into another crystal's structure, with its cell estimated from like compounds, by learned potentials and a fit to DFT's volumes"}, "values": {"band_gap_eV": 4.3, "gap_type": "direct", "least_direct_gap_eV": 4.3, "band_gap_with_spin_orbit_eV": 4.29, "sizes_of_the_largest_moments_within_atomic_spheres_μB": {"Fe": 4.06, "Cu": 0.81, "F": 0.12}}, "ground_state": {"method": "r²SCAN+U", "program": "dft", "energy_above_hull_meV_per_atom": 0, "band_gap_eV": 1.41, "band_gap_with_spin_orbit_eV": 1.4, "magnetic_order": "antiferromagnetic"}, "notes_on_the_results": {"notes": ["The gap with spin–orbit coupling is HSE06's, less the 0.01 eV that the coupling takes from the gap in r²SCAN+U on this structure."]}, "run_times": {"this_property": ["HSE06 single point with band energies (40 atoms, 12 k-points, bands at 1 k-point, spin-polarised): 1.8 min on 32 vCPUs (Intel Xeon)."]}}